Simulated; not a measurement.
{"formula": "Sr2Rh4BiSb3", "space_group": "P-4m2", "property": "electric field gradients and quadrupole couplings", "method": {"name": "r²SCAN", "program": "dft", "known_error": "In our tests on 74 crystals, none a known magnet or with a U, 83 quadrupole couplings lay typically 10% from the measured ones, but small ones can be far off, and in four salts with nearly degenerate d orbitals Fe's Mössbauer splittings were mostly 1.6 to 3 times too large."}, "notes": ["The gradients are for atoms at rest. Vzz is the tensor's principal value of largest size. A coupling is the size of eQVzz/h, for the isotope's tabulated quadrupole moment Q (Stone, IAEA, INDC(NDS)-0833, 2021, and for Bi arXiv:2503.19488). A site's number counts its element's sites in the structure's order. The gradients are calculated with harder PAW data than usual, which can change the gradients at elements other than Bi by about a tenth.", "Spin–orbit coupling is left out, which can move the gradients at and beside Bi and Sb. In our tests it moved some heavy elements' by next to nothing, and Bi's in Bi₂Se₃ by over half.", "The gradients are those of the magnetic state, whose order, uneven filling of the orbitals or slight distortion can give a site a gradient or an asymmetry that the structure's symmetry forbids. Where it makes a site's atoms differ, the largest is given. An NQR line leaves out the hyperfine field of that order, which would split it."], "caution": "Some of these results are doubtful; see the notes after them.", "structure": {"cell": {"a": 4.611, "c": 10.637}, "sites": [["Sr", "2g", 0, 0.5, 0.2451], ["Rh", "1a", 0, 0, 0], ["Rh", "1b", 0.5, 0.5, 0], ["Rh", "2g", 0, 0.5, 0.6306], ["Bi", "1c", 0.5, 0.5, 0.5], ["Sb", "1d", 0, 0, 0.5], ["Sb", "2g", 0, 0.5, 0.8755]], "relaxed_in": "r²SCAN", "starting_structure": "a calculated one from the Alexandria database"}, "values": {"sites": {"Sr": {"Vzz_1e21_V_per_m2": 1.46, "asymmetry": 0.23, "isotope": "87Sr", "quadrupole_coupling_size_MHz": 10.8, "highest_NQR_line_MHz": 1.79}, "Rh1": {"Vzz_1e21_V_per_m2": -1.4, "asymmetry": 0.0}, "Rh2": {"Vzz_1e21_V_per_m2": -1.0, "asymmetry": 0.0}, "Rh3": {"Vzz_1e21_V_per_m2": -3.31, "asymmetry": 0.81}, "Bi": {"Vzz_1e21_V_per_m2": -46.2, "asymmetry": 0.0, "Vzz_axis": "along c", "isotope": "209Bi", "quadrupole_coupling_size_MHz": 471, "highest_NQR_line_MHz": 78.5}, "Sb1": {"Vzz_1e21_V_per_m2": -16.7, "asymmetry": 0.0, "isotope": "121Sb", "quadrupole_coupling_size_MHz": 219, "highest_NQR_line_MHz": 65.6}, "Sb2": {"Vzz_1e21_V_per_m2": -5.1, "asymmetry": 0.06, "isotope": "121Sb", "quadrupole_coupling_size_MHz": 67.0, "highest_NQR_line_MHz": 20.1}}}, "ground_state": {"method": "r²SCAN", "program": "dft", "energy_above_hull_meV_per_atom": 28, "magnetic_order": "antiferromagnetic", "kind_of_order_is_decided_in_this_method": false}, "notes_on_the_results": {"notes": ["By Löwdin's projections, Bi's p orbital along the axis of Vzz holds 1.22 electrons, and the two across it 0.98 each on average. These counts move charge from anions to cations, so they compare only between sites with like neighbours, and to about 0.03 electron. In our tests such counts followed large changes of a gradient, but not always those of about 10%.", "At Sr, Rh1, Rh2, Rh3, Sb1 and Sb2, a coarser mesh of k-points may change the gradient by up to a quarter, or by 0.04 × 10²¹ V/m² where it is small.", "Where the asymmetry is near 1, Vzz's sign and axis say little.", "The remaining notes are on the crystal's structure and ground state.", "The magnetic order is undecided, since the lowest states are too close to rank with confidence. DFT often gives a metal weak moments that the real one lacks, so this one's may not be real.", "The ground state leaves out spin–orbit coupling, which is strong on Rh, and can change or remove the moments, and with them the order and any gap."]}, "run_times": {"this_property": ["r²SCAN single point with electric field gradients, 2 runs (20 atoms, spin-polarised, 800 eV cutoff): 2.6 min (256 k-points) and 4.0 min (392 k-points) on 16 vCPUs (AMD EPYC).", "r²SCAN single point (20 atoms, 256 k-points, spin-polarised): 1.9 min on 16 vCPUs (AMD EPYC).", "Together these used 2.3 vCPU-hours."]}}